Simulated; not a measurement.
{"formula": "AgAl", "space_group": "P2_1/m", "property": "electric field gradients and quadrupole couplings", "method": {"name": "r²SCAN", "program": "dft", "known_error": "In our tests on 74 crystals, 83 quadrupole couplings of various elements lay typically 10% from the measured ones, and within 25% four times in five, though small ones can be far off."}, "notes": ["The gradients are for atoms at rest. Vzz is the tensor's principal value of largest size. A coupling is the size of eQVzz/h, for the isotope's tabulated quadrupole moment Q (Stone, IAEA, INDC(NDS)-0833, 2021). A site's number counts its element's sites in the structure's order."], "caution": "Some of these results are doubtful; see the notes after them.", "structure": {"cell": {"a": 6.65, "b": 3.023, "c": 6.729, "beta": 95.19}, "sites": [["Ag", "2e", 0.0207, 0.25, 0.1794], ["Ag", "2e", 0.4523, 0.25, 0.3148], ["Al", "2e", 0.3233, 0.25, 0.9166], ["Al", "2e", 0.8229, 0.25, 0.5066]], "relaxed_in": "r²SCAN", "starting_structure": "a calculated one from the Alexandria database"}, "values": {"sites": {"Ag1": {"Vzz_1e21_V_per_m2": -3.81, "asymmetry": 0.26}, "Ag2": {"Vzz_1e21_V_per_m2": -3.13, "asymmetry": 0.67}, "Al1": {"Vzz_1e21_V_per_m2": -1.71, "asymmetry": 0.31, "Vzz_axis": "at 39° to its shortest bond (to Ag)", "isotope": "27Al", "quadrupole_coupling_size_MHz": 6.06, "highest_NQR_line_MHz": 1.79}, "Al2": {"Vzz_1e21_V_per_m2": -1.38, "asymmetry": 0.24, "Vzz_axis": "at 36° to its shortest bond (to Ag)", "isotope": "27Al", "quadrupole_coupling_size_MHz": 4.9, "highest_NQR_line_MHz": 1.45}}}, "ground_state": {"method": "r²SCAN", "program": "dft", "energy_above_hull_meV_per_atom": 24, "magnetic_order": "none"}, "notes_on_the_results": {"notes": ["By Löwdin's projections, Al1's p orbital along the axis of Vzz holds 0.95 electrons, and the two across it 0.73 each on average; Al2's p orbital along the axis of Vzz holds 0.88 electrons, and the two across it 0.78 each on average. These counts move charge from anions to cations, so they compare only between sites with like neighbours, and to about 0.03 electron. In our tests such counts followed large changes of a gradient, but not always those of about 10%.", "At Ag1 and Ag2, a coarser mesh of k-points may change the gradient by up to a quarter, or by 0.04 × 10²¹ V/m² where it is small.", "The remaining notes are on the crystal's structure and ground state.", "Another structure of this formula, one from Alexandria in space group Pmmn, lies 24 meV per atom below the crystal.", "Another structure of this formula, in space group R-3m, lies 6 meV per atom below the crystal."]}, "run_times": {"this_property": ["r²SCAN single point with electric field gradients, 2 runs (8 atoms): 14 s (1,372 k-points) and 35 s (2,808 k-points) on 16 vCPUs (Intel Xeon).", "r²SCAN single point (8 atoms, 648 k-points): 15 s on 16 vCPUs (Intel Xeon).", "Together these used 17 vCPU-minutes."]}}